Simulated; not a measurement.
{"formula": "Li4Sc3GaS8", "space_group": "R-3m", "property": "spin–orbit splittings at the band edges", "method": {"name": "r²SCAN with spin–orbit coupling", "program": "dft", "known_error": "In our tests on 11 semiconductors with no atom heavier than tellurium, r²SCAN's split-off energies were typically 5% under the measured ones (in Carrier and Wei, arXiv:cond-mat/0403409), while its gaps are usually too narrow, and its spin splittings have had only one test against measurement (Sakano et al., arXiv:1205.3005)."}, "notes": ["The bands, and so the gap, were made self-consistent with spin–orbit coupling, with no atom moved.", "The crystal has an inversion, which with time reversal keeps every level twofold, so no band's spins are split.", "The remaining notes are on the crystal's structure and ground state.", "The gap in r²SCAN is typically 20 to 30% too narrow, by our tests."], "structure": {"cell": {"a": 7.317, "c": 18.224}, "sites": [["Li", "3a", 0, 0, 0], ["Li", "9e", 0.5, 0, 0], ["Sc", "9d", 0.5, 0, 0.5], ["Ga", "3b", 0, 0, 0.5], ["S", "6c", 0, 0, 0.2466], ["S", "18h", 0.1619, 0.8381, 0.5788]], "relaxed_in": "r²SCAN", "starting_structure": "a calculated one from the Alexandria database"}, "values": {"r²SCAN_gap_without_the_coupling_eV": 1.12, "r²SCAN_gap_with_the_coupling_eV": 1.09, "valence_top_at": "Γ", "conduction_bottom_at": "Γ", "valence_split_off_energy_eV": 0.097, "valence_spin_splitting_meV": 0, "valence_spin_splitting_coefficient_α_eV_Å": 0, "conduction_spin_splitting_meV": 0, "conduction_spin_splitting_coefficient_α_eV_Å": 0}, "ground_state": {"method": "r²SCAN", "program": "dft", "energy_above_hull_meV_per_atom": 64, "magnetic_order": "none"}, "notes_on_the_results": {"notes": ["Without the coupling, the valence edge at Γ has three levels within 141 meV. With it, the second pair of levels there lies 49 meV lower than the first, and the third 190 meV lower. That fits one threefold level which the crystal field has split, with a split-off energy of 97 meV, though the levels' orbitals weren't examined.", "Without the coupling, the conduction edge isn't a threefold level that lies clear of the other bands, so it gets no split-off energy."]}, "run_times": {"this_property": ["r²SCAN+SOC single point with band energies (16 atoms, 50 k-points, with a search for the band edges over many further k-points): 23 s on 16 vCPUs (Intel Xeon)."]}}